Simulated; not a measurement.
{"formula": "LiAgGa2Se4", "space_group": "I-4", "property": "band gap under pressure", "method": {"name": "r²SCAN, from cells of slightly less and more volume with the shape and atoms relaxed, at 0 K", "program": "dft", "known_error": "In our tests of r²SCAN on nine mostly stiff crystals without moments, the gap's dE/d ln V was on average 1.0 eV from the measured one and its dE/dP 7 meV per GPa, though a soft crystal's error per GPa can be many times that."}, "notes": ["The remaining notes are on the crystal's structure and ground state.", "r²SCAN puts Cu's and Ag's filled d levels too high, so such a compound's gap is typically 0.6 to 1.1 eV too narrow, and can close."], "structure": {"cell": {"a": 5.95, "c": 10.901}, "sites": [["Li", "2a", 0, 0, 0], ["Ag", "2c", 0, 0.5, 0.25], ["Ga", "2b", 0, 0, 0.5], ["Ga", "2d", 0, 0.5, 0.75], ["Se", "8g", 0.2237, 0.2567, 0.6212]], "relaxed_in": "r²SCAN", "starting_structure": "a calculated one, made by putting other elements into a structure from the Materials Project or the Crystallography Open Database and relaxing it with the learned potential PET-OMat"}, "values": {"gap_slope_with_pressure_meV_per_GPa": 82.0, "gap_slope_with_log_volume_eV": -3.87, "least_direct_gap_slope_with_log_volume_eV": -3.87, "hydrostatic_bulk_modulus_GPa": 47.2}, "ground_state": {"method": "r²SCAN", "program": "dft", "energy_above_hull_meV_per_atom": 0, "band_gap_eV": 1.78, "magnetic_order": "none"}, "notes_on_the_results": {"notes": ["With 2% less and more volume (steps of 0.02 in ln V), and the shape and atoms relaxed, the pressure changes by +0.98 and −0.90 GPa, which is a bulk modulus of 47.2 GPa. Each 1% of volume changes a by 0.34% and c by 0.33%.", "The r²SCAN gap changes by +78 meV when squeezed and by −77 meV when stretched, so dE/d ln V is −3.87 eV and dE/dP is 82.0 meV per GPa.", "The gap stays direct, so the least direct gap has nearly the same slope."]}, "run_times": {"this_property": ["r²SCAN relaxation in a fixed cell, 5 runs (8 atoms, 200 k-points): from 8 s (1 step) to 30 s (2 steps) on 16 vCPUs (Intel Xeon), summing to 79 s.", "r²SCAN single point with band energies, 3 runs (8 atoms, 4×4×4 k-mesh, bands at 44 k-points): 9 to 10 s each on 4 vCPUs (AMD EPYC), summing to 28 s.", "Together these used 23 vCPU-minutes."]}}